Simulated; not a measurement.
{"formula": "Na3Cr3GeO8", "space_group": "R-3m", "property": "electric field gradients and quadrupole couplings", "method": {"name": "r²SCAN+U (U = 1 eV on Cr)", "program": "dft", "known_error": "In our tests on 74 crystals, none a known magnet or with a U, 83 quadrupole couplings lay typically 10% from the measured ones, but small ones can be far off, and in four salts with nearly degenerate d orbitals Fe's Mössbauer splittings were mostly 1.6 to 3 times too large."}, "notes": ["The gradients are for atoms at rest. Vzz is the tensor's principal value of largest size. A coupling is the size of eQVzz/h, for the isotope's tabulated quadrupole moment Q (Stone, IAEA, INDC(NDS)-0833, 2021). A site's number counts its element's sites in the structure's order.", "The gradients are those of the magnetic state, whose order, uneven filling of the orbitals or slight distortion can give a site a gradient or an asymmetry that the structure's symmetry forbids. Where it makes a site's atoms differ, the largest is given. An NQR line leaves out the hyperfine field of that order, which would split it.", "The remaining notes are on the crystal's structure and ground state.", "In our tests on oxides, the gap in r²SCAN with a U missed measured ones by 0.5 eV on average, and was about as often too wide as too narrow.", "r²SCAN+U can choose the wrong magnetic order, or give one to a crystal that really has none."], "caution": "The crystal's structure or ground state is in some doubt; see the notes after the results.", "structure": {"cell": {"a": 5.883, "c": 16.205}, "sites": [["Na", "9d", 0.5, 0, 0.5], ["Cr", "9e", 0.5, 0, 0], ["Ge", "3a", 0, 0, 0], ["O", "6c", 0, 0, 0.2681], ["O", "18h", 0.159, 0.841, 0.0628]], "relaxed_in": "r²SCAN+U (U = 1 eV on Cr)", "starting_structure": "a calculated one from the Alexandria database"}, "values": {"sites": {"Na": {"Vzz_1e21_V_per_m2": -1.34, "asymmetry": 0.38, "Vzz_axis": "along c", "isotope": "23Na", "quadrupole_coupling_size_MHz": 3.38, "highest_NQR_line_MHz": 1.73}, "Cr": {"Vzz_1e21_V_per_m2": 1.73, "asymmetry": 0.55, "isotope": "53Cr", "quadrupole_coupling_size_MHz": 6.29, "highest_NQR_line_MHz": 3.3}, "Ge": {"Vzz_1e21_V_per_m2": 2.55, "asymmetry": 0.04, "isotope": "73Ge", "quadrupole_coupling_size_MHz": 12.1, "highest_NQR_line_MHz": 2.02}, "O1": {"Vzz_1e21_V_per_m2": -1.04, "asymmetry": 0.14, "isotope": "17O", "quadrupole_coupling_size_MHz": 0.642, "highest_NQR_line_MHz": 0.192}, "O2": {"Vzz_1e21_V_per_m2": 3.91, "asymmetry": 0.56, "isotope": "17O", "quadrupole_coupling_size_MHz": 2.42, "highest_NQR_line_MHz": 0.687}}}, "ground_state": {"method": "r²SCAN+U", "program": "dft", "energy_above_hull_meV_per_atom": 0, "magnetic_order": "antiferromagnetic", "kind_of_order_is_decided_in_this_method": false}, "notes_on_the_results": {"notes": ["The remaining notes are on the crystal's structure and ground state.", "The magnetic order is undecided, since the lowest states are too close to rank with confidence.", "In rougher runs, whose k-points may differ, another magnetic order lies only 0.6 meV per Cr above the one that is given, and has a gap in r²SCAN+U that is about 0.3 eV narrower.", "A non-collinear magnetic order, of which none was calculated, is likely to be lower.", "In its magnetic order, a distortion shifts atoms by up to 0.02 Å, which is averaged out in the structure that is given."]}, "run_times": {"this_property": ["r²SCAN+U single point with electric field gradients (30 atoms, 140 k-points, spin-polarised): 2.1 min on 16 vCPUs (Intel Xeon)."]}}